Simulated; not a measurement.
{"formula": "Mg30NbVO32", "space_group": "P4/mmm", "property": "effective masses", "method": {"name": "r²SCAN+U without spin–orbit coupling or phonons, as the bare bands' conductivity masses, averaged over each edge's carriers at 300 K", "program": "The DFT code and BoltzTraP2 26.3.1"}, "notes": ["A carrier's mass is the harmonic mean over directions.", "The distance to the next band is the least at one k-point, among the states within 0.1 eV of the edge.", "A density-of-states mass is that of one band with both spins which would hold as many carriers.", "The moments are held in their order, which a real crystal may have lost at 300 K. Another order, even of nearly the same energy, can halve or double a heavy mass.", "Values are capped at 50 mₑ. A heavier mass is only rough, and the interpolation's noise can make it far too light.", "The calculated cell is nearly 32 copies of a smaller one. That folds the bands, so the next band can be the same one, brought from another wavevector.", "These masses can depend strongly on the U, and with the same U two codes differed by a quarter in one of our tests. Real carriers in such a crystal may hop as small polarons, which are left out.", "The remaining notes are on the crystal's structure and ground state.", "r²SCAN+U can choose the wrong magnetic order, or give one to a crystal that really has none."], "caution": "Some of these results are doubtful; see the notes after them.", "structure": {"cell": {"a": 8.457, "c": 8.454}, "sites": [["Mg", "1a", 0, 0, 0], ["Mg", "1c", 0.5, 0.5, 0], ["Mg", "2e", 0, 0.5, 0.5], ["Mg", "2f", 0, 0.5, 0], ["Mg", "4j", 0.2502, 0.2502, 0], ["Mg", "4k", 0.2515, 0.2515, 0.5], ["Mg", "8s", 0.252, 0, 0.248], ["Mg", "8t", 0.2497, 0.5, 0.2494], ["Nb", "1b", 0, 0, 0.5], ["V", "1d", 0.5, 0.5, 0.5], ["O", "2g", 0, 0, 0.2375], ["O", "2h", 0.5, 0.5, 0.2454], ["O", "4i", 0, 0.5, 0.2478], ["O", "4l", 0.2515, 0, 0], ["O", "4m", 0.2622, 0, 0.5], ["O", "4n", 0.25, 0.5, 0], ["O", "4o", 0.2469, 0.5, 0.5], ["O", "8r", 0.25, 0.25, 0.2503]], "relaxed_in": "r²SCAN+U (U = 1 eV on V)", "starting_structure": "a calculated one from the Materials Project"}, "values": {"electron_mass_mₑ": 0.37, "electron_density_of_states_mass_mₑ": 0.25, "effective_density_of_conduction_states_at_300_K_per_cm3": 3.2e+18, "distance_to_the_next_conduction_band_of_its_spin_eV": 0.97, "distance_to_the_conduction_bottom_of_the_other_spin_eV": 0.05, "hole_mass_mₑ": "over 50", "hole_masses_by_direction_mₑ": {"in the ab plane": "over 50", "along c": "over 50"}, "hole_density_of_states_mass_mₑ": 21, "effective_density_of_valence_states_at_300_K_per_cm3": 2.4e+21, "distance_to_the_next_valence_band_of_its_spin_eV": 0.0, "distance_to_the_valence_top_of_the_other_spin_eV": 1.01}, "ground_state": {"method": "r²SCAN+U", "program": "dft", "energy_above_hull_meV_per_atom": 50, "magnetic_order": "ferrimagnetic"}, "notes_on_the_results": {"notes": ["Holes: 70 mₑ in the ab plane and 100 along c, with a harmonic mean of 78. Their density-of-states mass, that of one band with both spins which would hold as many carriers as all their valleys do, is 20.7 mₑ. At the edge's own wavevector, the next band of its spin lies 0.01 eV lower. Among the states within 0.1 eV of the edge, that vertical distance falls to zero. The other spin's edge lies about 1.01 eV lower.", "The interpolation failed our checks on a uniform k-mesh of 125 points, so these masses are from one of 250, with any finer points near the band edges.", "A check of the slopes at some points suggests that the interpolation makes the holes about 8% too heavy.", "The remaining notes are on the crystal's structure and ground state.", "The lowest calculated mixture of competing phases rests on the fitted energy of V, with which that metal's compounds are usually off by 0.1 eV for each of its atoms, and seldom by over 0.3. Alloys and other metal-rich compounds of V are left out in r²SCAN+U, and one of them might lower the mixture.", "The crystal has moments on Nb, which has no U, and in our tests on such compounds the gap in r²SCAN+U was typically a third of HSE06's."], "on_the_method": {"known_error": "We have no test on magnets or on bands as narrow as its holes', whose masses depend strongly on the functional and the U, and whose real carriers often hop as small polarons."}}, "run_times": {"this_property": ["r²SCAN+U single point with band energies, 13 runs (64 atoms, 150 k-points, spin-polarised): from 75 s (bands at 1 k-point) to 11 min (bands at 320 k-points) on 16 vCPUs, summing to 57 min.", "BoltzTraP2, band interpolation and Boltzmann transport, 2 runs (64 atoms, 5 bands): 2 s (93 irreducible k-points) and 14 s (254 irreducible k-points) on 4 vCPUs.", "Together these used 15 vCPU-hours."]}}